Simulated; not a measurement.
{"formula": "Mn3Pd4Ag", "space_group": "Pmmm", "property": "magnetic moments under pressure", "method": {"name": "r²SCAN, from cells of slightly less and more volume with the shape and atoms relaxed, at 0 K", "program": "dft", "known_error": "In our tests of r²SCAN on three strongly magnetic metals, the net moment's fall with pressure was within 12% of the measured one in two of them, but three times too small in YFe₂, and in 29 crystals whose d ln m/d ln V was 1 or more, another meta-GGA found no magnetic order in half, and typically differed by a factor of two in the rest."}, "notes": ["r²SCAN can give V, Cr or Mn moments that are too large, or that the real metal lacks, and may then make it far too soft. In one test, on ten metals in which a third or more of the atoms were of those elements and had at least 1 μB, three bulk moduli were 24 to 43% below the measured ones, and the rest within 18%.", "The remaining notes are on the crystal's structure and ground state.", "r²SCAN can give a metal moments that are too large, or that the real one lacks, and can choose the wrong order.", "r²SCAN's large moments on Mn made several metals' volumes over 5% too large in our tests."], "structure": {"cell": {"a": 3.635, "b": 4.08, "c": 8.144}, "sites": [["Mn", "1a", 0, 0, 0], ["Mn", "2r", 0, 0.5, 0.2509], ["Pd", "1f", 0.5, 0.5, 0], ["Pd", "1h", 0.5, 0.5, 0.5], ["Pd", "2s", 0.5, 0, 0.2415], ["Ag", "1c", 0, 0, 0.5]], "relaxed_in": "r²SCAN", "starting_structure": "a calculated one from the Alexandria database"}, "values": {"log_moment_slope_with_log_volume": 0.32, "hydrostatic_bulk_modulus_GPa": 140}, "ground_state": {"method": "r²SCAN", "program": "dft", "energy_above_hull_meV_per_atom": 12, "magnetic_order": "ferrimagnetic"}, "notes_on_the_results": {"notes": ["With 2% less and more volume (steps of 0.02 in ln V), and the shape and atoms relaxed, in the same magnetic order, the pressure changes by +2.95 and −2.66 GPa, which is a bulk modulus of 140 GPa. Each 1% of volume changes a by 0.22%, b by 0.39% and c by 0.39%.", "The integral of the spin density's size, which is 1.72 μB per atom, changes by −0.64% when squeezed and by +0.62% when stretched, so d ln m/d ln V is 0.32. The net moment changes by −0.018 and +0.019 μB per formula unit."]}, "run_times": {"this_property": ["r²SCAN relaxation in a fixed cell, 6 runs (8 atoms, 700 k-points, spin-polarised): from 16 s (2 steps) to 37 s (3 steps) on 16 vCPUs, summing to 3.0 min."]}}